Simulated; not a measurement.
{"formula": "SnCl2", "space_group": "Pnma", "property": "relaxed structure and ground state", "method": {"name": "LDA", "program": "dft", "in_general": "The crystal is relaxed with density functional theory in a plane-wave PAW code, using LDA, the local density approximation, with spin. DFT starts from a learned potential's guess (PET-MAD or PET-OMat) where that lies near the starting structure, and from the starting structure too where the guess goes far. A few collinear magnetic orders are tried wherever a moment survives, and the relaxation keeps the starting symmetry unless such an order lowers it. All this is at 0 K, for perfectly ordered crystals, without zero-point energy, spin–orbit coupling, a Hubbard U or long-range dispersion forces.", "caveats": ["Its PAW files were made for PBE, and in tests two programs' LDA formation energies typically differed by 0.01 eV per atom, and by 0.02 in oxides."]}, "structure": {"cell": {"a": 7.476, "b": 4.286, "c": 8.936}, "sites": [["Sn", "4c", 0.2341, 0.25, 0.0848], ["Cl", "4c", 0.021, 0.25, 0.843], ["Cl", "4c", 0.1416, 0.25, 0.4221]], "relaxed_in": "LDA", "starting_structure": "a measured one from the Crystallography Open Database", "before_relaxation": {"space_group": "Pnma", "cell": {"a": 7.793, "b": 4.43, "c": 9.207}, "sites": [["Sn", "4c", 0.231, 0.25, 0.074], ["Cl", "4c", 0.022, 0.25, 0.845], ["Cl", "4c", 0.144, 0.25, 0.425]]}}, "values": {"volume_Å3_per_atom": 23.86, "density_g_per_cm3": 4.4, "formation_energy_eV_per_atom": -1.194, "band_gap_eV": 2.85, "least_direct_gap_eV": 3.18, "magnetic_order": "none"}, "measured": ["Measured at an unlisted temperature: a = 7.793 Å, b = 4.430 Å and c = 9.207 Å (Acta Crystallographica 14, 1002, 1961; COD 2310517). The relaxed volume is 9.9% smaller. In the measured cell, the relaxed fractional coordinates put every atom within 0.11 Å of its measured place."], "notes_on_the_results": {"notes": ["Relaxed SnCl₂: space group Pnma, 12 atoms in the primitive cell, 23.86 Å³ per atom, 4.40 g/cm³", "Neighbours: Sn has 7 Cl at 2.68 to 3.09 Å [2 more Cl at 3.64 Å]. Cl1 has 3 Sn (1 at 2.68 and 2 at 2.94 Å). Cl2 has 4 Sn (2 at 2.75, 1 at 3.05 and 1 at 3.09 Å).", "Formation energy: −1.194 eV per atom, from white Sn (space group I4_1/amd; LDA puts this form 18 meV per atom lower than grey Sn) and Cl₂ molecules.", "Magnetism: no moments survive from a start with parallel spins.", "Band gap (LDA): 2.85 eV, indirect, from a point near k = (0, 0.38, 0) to a point near k = (0.34, 0, 0.45). The least direct gap is 3.18 eV, at a point near k = (0.42, 0, 0.33). Here k is in the reciprocal axes of the conventional cell."]}, "run_times": {"this_calculation": ["LDA single point (12 atoms, 36 k-points, spin-polarised): 7 s on 4 vCPUs (AMD EPYC).", "LDA relaxation, 2 runs (12 atoms, 36 k-points): 6 s (2 steps) and 31 s (9 steps) on 4 vCPUs (AMD EPYC).", "LDA relaxation (12 atoms, 144 k-points, 2 steps): 9 s on 16 vCPUs (Intel Xeon).", "LDA single point with band energies, 4 runs (12 atoms, 36 k-points): from 7 s (bands at 10 k-points) to 11 s (bands at 69 k-points) on 4 vCPUs (AMD EPYC), summing to 34 s.", "Together these used 7.6 vCPU-minutes."]}}